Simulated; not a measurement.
{"formula": "TaNiP", "space_group": "P2_1/m", "property": "optical response and colour of a metal", "method": {"name": "r²SCAN", "program": "dft", "known_error": "In our tests on 21 metals, its reflectance near 633 nm missed the measured one by 4 percentage points in the median, but by 19 to 28 in copper, TiN and AuAl₂, and in an earlier test by 38 in VN."}, "notes": ["The spectrum is that of independent particles, without local fields or spin–orbit coupling. The free electrons' damping isn't calculated, but taken as 0.1 eV. The transitions between bands are smeared by 0.1 eV, and their lifetimes, which would smooth peaks and dips, are left out.", "A reflectance is a flat surface's at normal incidence, and the colour is that of its mirror reflection in daylight. They and ε are means over polarisations. The film is free-standing and has that mean ε, and the sunlight is AM1.5G. The sphere is far smaller than the wavelength, and a value for a range is a mean over photon energy.", "The lowest plasmon is taken as the first energy at which ε₁ rises through zero with an ε₂ under 2, or under 5 if that zero is sharp. The strongest peak of energy loss can lie far higher. Over 8 eV ε₁ often grazes zero, so the plasmon can be many eV wide, and another zero could have counted. Its energy hasn't been tested against measurement."], "caution": "The crystal's structure or ground state is in some doubt; see the notes after the results.", "values": {"unscreened_plasma_energy_of_free_electrons_eV": 2.38, "least_unscreened_plasma_energy_over_polarisations_eV": 2.17, "polarisation_of_plasmon_and_onset": "in the direction in which the crystal conducts best", "lowest_plasmon_eV": 22.54, "interband_onset_eV": null, "reflectance_percent": {"450 nm": 50, "550 nm": 48, "633 nm": 48, "650 nm": 48}, "permittivity_at_633_nm": {"ε1": 7.3, "ε2": 18}, "interband_ε2": {"0.5 eV": 72, "0.75 eV": 49, "1 eV": 37, "1.25 eV": 27, "1.5 eV": 23, "2 eV": 18, "3 eV": 17, "5 eV": 9.8}, "colour_CIELAB": {"L*": 75, "a*": 0, "b*": -2, "C*": 2}, "sunlight_absorbed_by_an_opaque_piece_percent": 46, "daylight_through_a_10_nm_film_percent": 23, "width_of_hyperbolic_range_eV": 0.0, "absorption_of_a_small_sphere_in_water_um2_per_um3": {"400 to 700 nm": 11, "700 to 1350 nm": 5.4}, "mean_interband_ε2_from_800_to_2500_nm": 39}, "structure": {"cell": {"a": 6.152, "b": 3.557, "c": 10.533, "beta": 90.9}, "sites": [["Ta", "2e", 0.0251, 0.25, 0.1162], ["Ta", "2e", 0.1391, 0.25, 0.4205], ["Ta", "2e", 0.5321, 0.25, 0.2138], ["Ni", "2e", 0.1353, 0.25, 0.7033], ["Ni", "2e", 0.5177, 0.25, 0.586], ["Ni", "2e", 0.6497, 0.25, 0.9567], ["P", "2e", 0.2736, 0.25, 0.9167], ["P", "2e", 0.7254, 0.25, 0.4142], ["P", "2e", 0.7684, 0.25, 0.7487]], "relaxed_in": "r²SCAN", "starting_structure": "a calculated one from the Alexandria database"}, "ground_state": {"method": "r²SCAN", "program": "dft", "energy_above_hull_meV_per_atom": 59, "magnetic_order": "none"}, "notes_on_the_results": {"notes": ["The free electrons' plasma energy is 2.38 eV (2.6 along b, 2.4 nearly perpendicular to the ab plane and 2.2 at 9° from a). The plasmon is given for light polarised in the direction in which the crystal conducts best. That polarisation's ε₁ first rises through zero at 0.83 eV, but with an ε₂ of 41 that is too damped to count as a plasmon. The lowest zero that is sharp, or has little loss, is the plasmon at 22.54 eV.", "Up to 8 eV, the mean ε₂ of the transitions between bands has a local peak of 11 at 6.3 eV. For light polarised in the direction in which the crystal conducts best, the ε₂ of the transitions between bands is already over 1 at 0.3 eV, the lowest energy that is looked at, so no onset is given. A clear window, in which it stays under 1 just above the plasmon, is looked for only where the plasmon lies under 5 eV.", "At 633 nm, depending on the polarisation, the reflectance runs from 45 to 50%, a contrast of 5 points.", "The absorption of a small sphere of it in water has no strong, clear peak between 0.5 and 5 eV, but rises to 45 μm² per μm³ by 5 eV. The sphere's plasmon needs ε₁ near −3.5 and a small ε₂.", "From 0.31 eV to 1.33 eV, ε₁ is negative for one polarisation and positive for another, and that is the widest of several such stretches. But to count as hyperbolic it has to be larger in size than ε₂ in both, and no such range is 0.05 eV wide. Within that stretch it comes nearest at 0.89 eV, where ε is −9.2 + 47i at 12° from a and 9.8 + 50i at 12° from c.", "The remaining notes are on the crystal's structure and ground state.", "Another structure of this formula, one from the Materials Project in space group Pnma, lies 59 meV per atom below the crystal."]}, "run_times": {"this_property": ["r²SCAN single point with independent-particle optics (18 atoms, 240 k-points, 60-point k-mesh for the optics, 242 bands, k·p interpolation between the k-points): 88 s on 16 vCPUs (Intel Xeon)."]}}